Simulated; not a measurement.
{"material": "HfO2 with Ba on 3.12% of the cation sites and compensating vacancies on 1.56% of the O sites, as a (001) film at +3% biaxial strain", "series": ["Fluorite oxides with 1 Ba on cation sites and 1 anion vacancy, in a cell of 32 formula units, as a (001) film at +3% strain: the host changes", "HfO2 with 1 X on cation sites and 1 anion vacancy, in a cell of 32 formula units, as a (001) film at +3% strain: the element X changes", "HfO2 with 1 Ba on cation sites and 1 anion vacancy, in a cell of 32 formula units, as a (001) film: the strain changes"], "method": "Plane-wave PAW DFT in our DFT code, with static nuclei, in a neutral periodic cell of 32 formula units, Hf31BaO63. Structures were searched with the learned potential PET-MAD, which also proposed the steps, and relaxed on r²SCAN+rVV10's forces at the k-point (¼, ¼, ¼). Values in r²SCAN, PBEsol and LDA are each relaxed again in that functional, on its own lattice, and HSE06's are single points on the r²SCAN+rVV10 structures. Energies, gaps and charges are taken on four k-points that include Γ, after a search for lower electronic states, which also tries spin in the main method, and in the others if the gap is narrow. A gap is between the last filled and the first empty level there, a defect's included. The smooth cutoff is centred at 570 eV, or 510 eV in HSE06. The film is a bulk cell with no surfaces, whose plane is held at this strain from the same composition's stress-free polar phase (positive is tensile). It can stretch and shear out of that plane. The polar phase's long axis is a, its polar and spacer layers alternate along b, and its polar axis is c. Space groups are those of the pure oxides. The starting state was tested for a plateau by relaxing its atoms further, towards 0.001 eV/Å, and then its cell if they moved, and any fall of over 0.5 meV per formula unit was kept. The reversed states and any minimum on a route weren't tested so. The cations are in one fixed quasi-random arrangement. Coordinations are Hoppe's effective ones, with their weighted bond lengths. The dopants' and vacancies' sites aren't searched again in the reversed state, so it can differ in energy. Uniform reversal is a climbing elastic band on which the rows of anions along c are held in step, as is the ions' net shift along a and b. The atoms are otherwise free. A barrier is its top over the starting state. That top wasn't tested for a second unstable direction, so a lower way may lie beside it. The polarisation is half the charge that a reversal moves along c, by Berry phases. Those phases, and the images' and the reversed state's energies, are at (¼, ¼, ¼). The steepest slope is the field along c at which the band's own path would run downhill throughout. Nothing is relaxed in a field, so it only estimates the intrinsic coercive field. Real films switch by nuclei and moving walls, at lower fields. The free path holds no atoms, and its barrier depends on the cell's size. It was searched with PET-MAD, on which its way between the saddles rests. The other methods have only the saddle that is highest in the main one.", "known_errors": ["The checks against measurements give mean differences, for r²SCAN+rVV10 unless another method is named. Our marks were set beforehand. A value's is in brackets, and changes between compositions or stresses have to be within 50% of their size, with 80% going the right way.", "The polarisation by the tetragonal route, against spontaneous ones inferred from Y-doped HfO2 films: 12% off on 3 values (mark 20%). This met our marks.", "That polarisation, against √3 times the remanent one of (111) HfO2 films with Ce, Y or Zr: 2.1 times as large on 5 values (mark 20%); the changes are 46% off; 2 of 2 go the right way. This missed our marks. A remanent value counts only the part of a film that is polar and switches.", "The steepest slope of a uniform reversal's energy against its polarisation, on the route where it's least, against the coercive fields along c of (111) HfO2 films with Ce, Y or Zr: 7.7 times as large on 5 values (mark 50%). This missed our marks. Films switch by nuclei and moving walls.", "Barriers have no measured values. Other dopants weren't checked, nor the effects of vacancies or strain.", "VASP's r²SCAN+rVV10 differs by 4% on 22 barriers (of 74 meV per formula unit on average).", "In undoped crystals, on 24 barriers (of 106 meV per formula unit on average), the differences from the RPA are 5% for r²SCAN+rVV10, 7% for r²SCAN, 5% for PBEsol, 9% for LDA and 12% for HSE06.", "The free path is searched twice, the second time harder, and the lower sound one is kept. ", "Our DFT code warns that the Berry phases' mesh is coarse, but 2×2×4 k-points changed 15 polarisations by 0.3% at most.", "Another quasi-random arrangement of the dopants changed 48 uniform barriers by 11% on average, and 37 meV per formula unit at most."], "doubts": ["Some of these results are doubtful; see the notes after them."], "starting_state": {"r²SCAN+rVV10": {"a_b_c_A": [5.41, 5.17, 4.997], "angles_deg": [90.2, 89.8, 90.0], "volume_per_cation_site_A3": 34.94, "by_element": {"Ba": {"coordination": 7.0, "bond_A": 2.623, "bader_charge_e": 1.54}, "Hf": {"coordination": 6.3, "bond_A": 2.135, "bader_charge_e": 2.73}, "O": {"coordination": 3.2, "bond_A": 2.137, "bader_charge_e": -1.37}}, "mean_anion_shifts_from_fluorite_A": {"tetragonal_along_a": 0.398, "polar_along_c": 0.237, "antipolar_along_c": 0.268}, "mean_stress_in_the_plane_GPa": 10.4}, "gap_eV": {"r²SCAN+rVV10": 4.2, "HSE06": 5.28}}, "uniform_reversal": {"by the tetragonal structure": {"motion": "The threefold oxygens go back through their fluorite sites, and the same layers end polar.", "no_band_to_a_reversed_state": "In r²SCAN+rVV10 the reversed state relaxed to a structure nearer to the monoclinic phase. It ended 0.14 Å rms from the pure monoclinic phase, with 0 atoms over 0.7 Å from its sites, and 11% of the way to the Pbcn phase."}, "with the layers changing roles": {"motion": "The spacer layers turn polar as the polar ones turn into spacers. Halfway is the Pbcn structure, or the tetragonal one where the antipolar shift vanishes.", "no_band_to_a_reversed_state": "In r²SCAN+rVV10 the reversed state relaxed to a structure nearer to the monoclinic phase. It ended 0.15 Å rms from the pure monoclinic phase, with 0 atoms over 0.7 Å from its sites, and 15% of the way to the tetragonal phase."}, "across the cation planes": {"motion": "The threefold oxygens go on through a plane of cations, by the Pbcm structure. That moves charge the opposite way to the other two routes.", "barrier_meV_per_formula_unit": {"r²SCAN+rVV10": 170.3, "PBEsol": 169.1, "LDA": 152.6, "HSE06": 208.4}, "polarisation_uC_per_cm2": {"r²SCAN+rVV10": 72.5, "PBEsol": 72.6, "LDA": 68.6}, "steepest_slope_as_a_field_there_and_back_MV_per_cm": {"r²SCAN+rVV10": [16.9, 16.6], "PBEsol": [17.2, 16.7], "LDA": [16.6, 16.4]}, "reversed_state's_energy_meV_per_formula_unit": {"r²SCAN+rVV10": 0.0, "PBEsol": 0.0, "LDA": -0.1}, "r²SCAN+rVV10": {"anions'_mean_travel_against_the_cations_A": 0.756, "effective_charge_of_an_anion_over_that_travel_e": -2.12, "images": {"charge_switched_uC_per_cm2": [0.0, 8.8, 19.7, 34.1, 51.8, 71.9, 92.5, 110.8, 125.5, 136.3, 144.9], "energy_meV_per_formula_unit": [0.0, 9.4, 41.1, 93.7, 147.2, 170.0, 146.7, 93.4, 40.7, 9.2, 0.0], "largest_force_left_eV_per_A": 0.06}}, "top": {"r²SCAN+rVV10": {"a_b_c_A": [5.41, 5.17, 4.816], "angles_deg": [90.6, 90.0, 90.0], "volume_per_cation_site_A3": 33.68, "by_element": {"Ba": {"coordination": 7.7, "bond_A": 2.649, "bader_charge_e": 1.53}, "Hf": {"coordination": 6.4, "bond_A": 2.154, "bader_charge_e": 2.72}, "O": {"coordination": 3.2, "bond_A": 2.147, "bader_charge_e": -1.36}}, "mean_anion_shifts_from_fluorite_A": {"tetragonal_along_a": 0.36, "polar_along_c": 0.59, "antipolar_along_c": 0.588}, "mean_stress_in_the_plane_GPa": 13.2}, "gap_eV": {"r²SCAN+rVV10": 3.46, "HSE06": 4.55}}}}, "lowest_free_path_found": {"search": "PET-MAD relaxed 2 paths, towards 1 reversed state. The one that was kept, by its r²SCAN+rVV10 top, began as the route across the cation planes, taken by single rows of oxygen. It has 8 high summits in PET-MAD, of which r²SCAN+rVV10 refined 1.", "barrier_meV_per_formula_unit": {"r²SCAN+rVV10": 43.0, "PBEsol": 40.5, "LDA": 38.2, "HSE06": 48.5}, "PET-MAD": {"deepest_well_on_the_way_under_both_polar_states_meV_per_formula_unit": 40}, "r²SCAN+rVV10": {"barrier_eV_per_cell": 1.38, "barrier_over_the_lowest_uniform_one": 0.25, "rows_of_oxygen_at_the_top": {"under a fifth of the way": 7, "on their way": 1, "over four fifths of the way": 0}}, "top": {"r²SCAN+rVV10": {"a_b_c_A": [5.41, 5.17, 4.984], "angles_deg": [92.1, 90.3, 90.0], "volume_per_cation_site_A3": 34.83, "by_element": {"Ba": {"coordination": 7.0, "bond_A": 2.639, "bader_charge_e": 1.54}, "Hf": {"coordination": 6.4, "bond_A": 2.143, "bader_charge_e": 2.73}, "O": {"coordination": 3.2, "bond_A": 2.144, "bader_charge_e": -1.37}}, "mean_anion_shifts_from_fluorite_A": {"tetragonal_along_a": 0.381, "polar_along_c": 0.329, "antipolar_along_c": 0.341}, "mean_stress_in_the_plane_GPa": 11.9}, "gap_eV": {"r²SCAN+rVV10": 4.14, "HSE06": 5.23}}}, "changes": {"from": "HfO2 with Ba on 3.12% of the cation sites and compensating vacancies on 1.56% of the O sites, as a (001) film at 0% biaxial strain", "the barrier to uniform reversal across the cation planes, in meV per formula unit": {"r²SCAN+rVV10": 10.1, "PBEsol": 8.9, "LDA": -4.1, "HSE06": 22.5, "methods_agree_on_the_sign": "no among these, but the polar phase isn't kept in r²SCAN"}, "the barrier on the lowest free path found, in meV per formula unit": {"r²SCAN+rVV10": 6.4, "PBEsol": 6.0, "LDA": 2.4, "HSE06": 9.5, "methods_agree_on_the_sign": "yes among these, but the polar phase isn't kept in r²SCAN"}, "the polarisation that reverses across the cation planes, in μC/cm²": {"r²SCAN+rVV10": 7.6, "PBEsol": 7.7, "LDA": 4.1, "methods_agree_on_the_sign": "yes among these, but the polar phase isn't kept in r²SCAN"}}, "r²SCAN+rVV10_structure_at_the_top_across_the_cation_planes": {"cell_A": [[10.821, 0.0, 0.0], [0.0, 10.339, 0.0], [0.005, -0.107, 9.632]], "fractional_positions": {"Ba": "0.9941 0.9739 0.9729", "Hf": "0.0216 0.0041 0.4742; 0.9874 0.2395 0.2306; 0.9857 0.2429 0.7250; 0.0139 0.5184 0.9714; 0.0232 0.4999 0.4735; 0.9874 0.7348 0.2443; 0.9888 0.7374 0.7048; 0.2341 0.0078 0.2208; 0.2358 0.0172 0.7198; 0.2600 0.2408 0.9768; 0.2691 0.2396 0.4735; 0.2361 0.5094 0.2258; 0.2368 0.5107 0.7239; 0.2700 0.7437 0.9800; 0.2723 0.7439 0.4743; 0.5119 0.0161 0.9736; 0.5229 0.0080 0.4740; 0.4847 0.2411 0.2313; 0.4835 0.2441 0.7237; 0.5119 0.5109 0.9737; 0.5166 0.5077 0.4770; 0.4851 0.7426 0.2309; 0.4819 0.7468 0.7275; 0.7353 0.0169 0.2190; 0.7355 0.0178 0.7283; 0.7620 0.2469 0.9768; 0.7706 0.2458 0.4768; 0.7346 0.5082 0.2215; 0.7346 0.5107 0.7252; 0.7525 0.7418 0.9767; 0.7602 0.7306 0.4758", "O": "0.1301 0.1617 0.1070; 0.1277 0.1444 0.3519; 0.1279 0.1490 0.5977; 0.1312 0.1571 0.8446; 0.0577 0.4258 0.2361; 0.1976 0.4221 0.4733; 0.0571 0.4292 0.7159; 0.1909 0.4294 0.9719; 0.1199 0.6560 0.1019; 0.1317 0.6443 0.3530; 0.1322 0.6440 0.5966; 0.1193 0.6650 0.8498; 0.0614 0.9153 0.2421; 0.2018 0.9246 0.4667; 0.0648 0.9179 0.6937; 0.2166 0.9247 0.9951; 0.3779 0.1082 0.1015; 0.3791 0.0997 0.3504; 0.3789 0.1021 0.5995; 0.3743 0.1059 0.8496; 0.3098 0.3300 0.2356; 0.4484 0.3246 0.4760; 0.3086 0.3307 0.7155; 0.4393 0.3327 0.9702; 0.3752 0.6039 0.1006; 0.3787 0.5991 0.3504; 0.3788 0.6033 0.6007; 0.3729 0.6040 0.8494; 0.3114 0.8236 0.2326; 0.4502 0.8236 0.4748; 0.3091 0.8319 0.7218; 0.4501 0.8272 0.9682; 0.6193 0.1517 0.1006; 0.6298 0.1480 0.3511; 0.6289 0.1490 0.5993; 0.6186 0.1523 0.8501; 0.5587 0.4240 0.2225; 0.6928 0.4267 0.4765; 0.5578 0.4266 0.7231; 0.6937 0.4333 0.9752; 0.6222 0.6531 0.1001; 0.6279 0.6468 0.3485; 0.6275 0.6504 0.6028; 0.6226 0.6519 0.8502; 0.5618 0.9221 0.2307; 0.6992 0.9152 0.4735; 0.5624 0.9242 0.7174; 0.6932 0.9321 0.9754; 0.8592 0.1280 0.1064; 0.8790 0.0967 0.3502; 0.8801 0.0987 0.6006; 0.8575 0.1286 0.8440; 0.8100 0.3344 0.2448; 0.9509 0.3202 0.4763; 0.8091 0.3349 0.7060; 0.9371 0.3414 0.9700; 0.8771 0.6110 0.0994; 0.8721 0.6008 0.3508; 0.8736 0.6024 0.5996; 0.8760 0.6146 0.8508; 0.8255 0.8391 0.1787; 0.9419 0.8165 0.4734; 0.8283 0.8424 0.7710"}}, "notes_on_the_results": {"doubts": ["In r²SCAN, the polar phase relaxed to a structure nearer to the monoclinic phase. It ended 0.15 Å rms from the pure monoclinic phase, with 0 atoms over 0.7 Å from its sites, and 15% of the way to the tetragonal phase."]}, "run_times": ["tighter r²SCAN+rVV10 relaxations of the phases in our DFT code, 5 runs (95 atoms): 55 to 158 s each on 8 vCPUs (AMD EPYC, Intel Xeon).", "one route's r²SCAN+rVV10 relaxations and elastic bands in our DFT code, with starts and steps from PET-MAD, 3 runs (95 atoms): 454 to 931 s each on 8 vCPUs (AMD EPYC, Intel Xeon).", "a search for paths with PET-MAD, and its r²SCAN+rVV10 saddles in our DFT code, 2 runs (95 atoms): 760 to 887 s each on 16 vCPUs (Intel Xeon).", "r²SCAN+rVV10 single points in our DFT code, with a search for lower electronic states and Bader charges (95 atoms): 1,611 s on 8 vCPUs (AMD EPYC).", "the phases, bands and saddle relaxed again in r²SCAN, in our DFT code, with steps from PET-MAD (95 atoms): 397 s on 8 vCPUs (AMD EPYC).", "tighter r²SCAN relaxations of the phases in our DFT code (95 atoms): 224 s on 8 vCPUs (Intel Xeon).", "r²SCAN single points in our DFT code, with a search for lower electronic states (95 atoms): 390 s on 8 vCPUs (Intel Xeon).", "the phases, bands and saddle relaxed again in PBEsol, in our DFT code, with steps from PET-MAD (95 atoms): 829 s on 8 vCPUs (AMD EPYC).", "tighter PBEsol relaxations of the phases in our DFT code (95 atoms): 287 s on 8 vCPUs (Intel Xeon).", "PBEsol single points in our DFT code, with a search for lower electronic states (95 atoms): 152 s on 8 vCPUs (AMD EPYC).", "the phases, bands and saddle relaxed again in LDA, in our DFT code, with steps from PET-MAD (95 atoms): 1,404 s on 8 vCPUs (Intel Xeon).", "tighter LDA relaxations of the phases in our DFT code (95 atoms): 247 s on 8 vCPUs (Intel Xeon).", "LDA single points in our DFT code, with a search for lower electronic states (95 atoms): 142 s on 8 vCPUs (AMD EPYC).", "HSE06 single points in our DFT code, with a search for lower electronic states (95 atoms): 1,818 s on 16 vCPUs (AMD EPYC).", "r²SCAN+rVV10 single points in our DFT code, with a search for lower electronic states and Berry phases (95 atoms): 957 s on 8 vCPUs (Intel Xeon).", "PBEsol single points in our DFT code, with a search for lower electronic states and Berry phases (95 atoms): 282 s on 8 vCPUs (AMD EPYC).", "LDA single points in our DFT code, with a search for lower electronic states and Berry phases (95 atoms): 175 s on 8 vCPUs (AMD EPYC)."]}